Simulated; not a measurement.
{"formula": "AgCu2AsS4", "space_group": "I-42m", "property": "Seebeck coefficient against doping and temperature", "of": {"carriers": "holes"}, "method": {"name": "Boltzmann equation at a constant relaxation time, on HSE06's bands with spin–orbit coupling, as our own script fitted them to its levels and r²SCAN's", "program": "The DFT code and BoltzTraP2 26.3.1", "known_error": "In our tests on 16 doped crystals with gaps under 1 eV in r²SCAN, it missed 66 measured coefficients by 20 μV/K in the median, and nine in ten by under 70."}, "notes": ["Each mass is that of one parabolic band with as many holes and the same conductivity or Seebeck coefficient.", "The values without an axis are for grains of all orientations side by side.", "While one sign of carrier conducts, the coefficient depends on how the relaxation time changes with energy, and not on its length. The second set of values has scattering in proportion to the density of states, which in doped crystals missed measurements by more, nearly always falling short, and sometimes had the wrong sign.", "Doping only moves the Fermi level in the static crystal's bands, which is crude at 10²¹ per cm³. Phonon drag and polarons are left out, and whether the crystal can be so doped or so heated isn't calculated.", "The remaining notes are on the crystal's structure and ground state.", "r²SCAN puts Cu's and Ag's filled d levels too high, so such a compound's gap is typically 0.6 to 1.1 eV too narrow, and can close."], "caution": "Some of these results are doubtful; see the notes after them.", "values": {"net_doping_per_cm3": [1e+18, 1e+19, 1e+20, 1e+21], "seebeck_coefficient_microvolt_per_K": {"300 K": [463, 278, 144, 67], "600 K": [630, 434, 255, 120], "900 K": [710, 518, 326, 160]}, "seebeck_coefficient_with_scattering_by_density_of_states_microvolt_per_K": {"300 K": [352, 166, 47, 27], "600 K": [490, 296, 127, 41], "900 K": [560, 383, 198, 66]}, "seebeck_coefficient_by_axis_microvolt_per_K": {"a": {"300 K": [492, 303, 150, 68], "600 K": [640, 444, 260, 121], "900 K": [714, 522, 330, 161]}, "c": {"300 K": [426, 243, 132, 65], "600 K": [610, 415, 245, 117], "900 K": [700, 508, 318, 156]}}, "conductivity_over_relaxation_time_1e18_per_ohm_m_s": {"300 K": [0.051, 0.49, 4.1, 33], "600 K": [0.039, 0.39, 3.7, 30], "900 K": [0.032, 0.32, 3.1, 27]}, "conductivity_over_relaxation_time_by_axis_1e18_per_ohm_m_s": {"a": {"300 K": [0.043, 0.43, 4.2, 34], "600 K": [0.038, 0.38, 3.7, 32], "900 K": [0.033, 0.32, 3.2, 28]}, "c": {"300 K": [0.067, 0.61, 4.0, 31], "600 K": [0.04, 0.4, 3.6, 28], "900 K": [0.031, 0.31, 3.0, 25]}}, "undoped_seebeck_coefficient_microvolt_per_K": {"600 K": -196, "900 K": -29}, "undoped_seebeck_coefficient_with_scattering_by_density_of_states_microvolt_per_K": {"600 K": -796, "900 K": -474}, "undoped_seebeck_coefficient_by_axis_microvolt_per_K": {"a": {"600 K": -228, "900 K": -74}, "c": {"600 K": -130, "900 K": 82}}, "undoped_conductivity_over_relaxation_time_1e18_per_ohm_m_s": {"600 K": 3.1e-05, "900 K": 0.0035}, "undoped_conductivity_over_relaxation_time_by_axis_1e18_per_ohm_m_s": {"a": {"600 K": 3.1e-05, "900 K": 0.0037}, "c": {"600 K": 3.1e-05, "900 K": 0.0031}}, "undoped_carriers_of_each_sign_per_cm3": {"600 K": 320000000000000.0, "900 K": 5.1e+16}, "fermi_level_below_the_valence_band_top_eV": {"300 K": [-0.06, 0.0, 0.08, 0.24], "600 K": [-0.22, -0.1, 0.04, 0.22], "900 K": [-0.41, -0.23, -0.04, 0.18]}, "conductivity_mass_in_electron_masses": {"300 K": [0.55, 0.57, 0.68, 0.86], "600 K": [0.72, 0.73, 0.77, 0.92], "900 K": [0.88, 0.88, 0.91, 1.1]}, "seebeck_mass_in_electron_masses": {"300 K": [0.79, 0.85, 1.2, 2.3], "600 K": [1.4, 1.5, 1.6, 2.2], "900 K": [1.9, 1.9, 1.9, 2.2]}, "highest_power_factor_over_relaxation_time_1e10_W_per_m_K2_s": {"300 K": 15, "600 K": 44, "900 K": 68}, "doping_at_that_power_factor_per_cm3": {"300 K": 8e+20, "600 K": 1e+21, "900 K": 1e+21}, "seebeck_coefficient_at_that_power_factor_microvolt_per_K": {"300 K": 74, "600 K": 120, "900 K": 160}, "with_a_coefficient_of_at_least_100_microvolt_per_K": {"highest_power_factor_over_relaxation_time_1e10_W_per_m_K2_s": {"300 K": 12}, "doping_at_that_power_factor_per_cm3": {"300 K": 3e+20}, "seebeck_coefficient_at_that_power_factor_microvolt_per_K": {"300 K": 101}}, "gap_of_these_bands_eV": 1.21}, "structure": {"cell": {"a": 5.53, "c": 10.172}, "sites": [["Ag", "2a", 0, 0, 0], ["Cu", "4d", 0, 0.5, 0.25], ["As", "2b", 0, 0, 0.5], ["S", "8i", 0.2265, 0.2265, 0.3661]], "relaxed_in": "r²SCAN", "starting_structure": "a calculated one from the Alexandria database"}, "ground_state": {"method": "r²SCAN", "program": "dft", "energy_above_hull_meV_per_atom": 21, "magnetic_order": "none"}, "notes_on_the_results": {"notes": ["The bands are r²SCAN's, corrected by a fit to HSE06's own levels at 42 k-points. Near the edges the fit misses a point that is left out of it by about 5 meV, on average.", "The bands have a gap of 1.21 eV, against a gap of 0.40 eV in r²SCAN with spin–orbit coupling.", "Within 0.3 eV of their top, the valence bands have maxima at Γ (one valley), at Γ (one valley, 0.15 eV lower) and at Γ (one valley, 0.17 eV lower).", "The sums count the calculated bands' states within 1.2 eV of the band edges, with BoltzTraP2's limit on the Fermi function's argument (fd._FD_XMAX) set to 60. For the second set, our script finds the mean squared velocity at each energy in bins of 0.005 meV, on up to eight randomly shifted k-meshes.", "BoltzTraP2 interpolated the bands from 182 k-points that symmetry leaves distinct, and misses further points near the edges by about 1 meV. As a check, the sums were repeated with those further points in the interpolation, with other random shifts. That changes the given tables of Seebeck coefficients and conductivities by 2% or less, with a coefficient's size taken as at least 86 μV/K and at most 500.", "At 900 K and light doping, the undoped crystal's own electrons and holes shrink the second set's values. Those values then hang on the gap.", "The undoped values hang on the gap, and the coefficient above all on the assumption that electrons and holes have the same relaxation time. At 600 and 900 K they hold only for a perfect crystal, since a real one's defects can outnumber so few carriers. At 300 K so few carriers cross the gap that they aren't given.", "The highest power factor is sought among the dopings of 10¹⁷ to 10²¹ per cm³ that give the coefficient the carriers' own sign, and leave the Fermi level within 0.5 eV of the gap. At 600 and 900 K it is still rising at one of those limits. At 300 K its coefficient is under 100 μV/K in size, so the carriers' own conduction of heat would leave a poor thermoelectric."]}, "run_times": {"this_property": ["r²SCAN+SOC single point with band energies, 4 runs (8 atoms, 147 k-points): from 14 s (bands at 19 k-points) to 28 s (bands at 101 k-points) on 16 vCPUs (AMD EPYC), summing to 91 s.", "r²SCAN+SOC single point with band energies (8 atoms, 147 k-points, bands at 6 k-points): 30 s on 4 vCPUs (AMD EPYC).", "Gaussian-process model of a hybrid's correction to the bands, 3 runs: 1 to 2 s each on 4 vCPUs (Intel Xeon), summing to 5 s.", "HSE06+SOC single point with band energies, 2 runs (8 atoms, 3×3×3 k-mesh, light settings): 2.0 min (bands at 16 k-points) and 2.5 min (bands at 20 k-points) on 16 vCPUs (AMD EPYC).", "BoltzTraP2, band interpolation and Boltzmann transport, 2 runs (8 atoms, 10 bands): 32 s (218 irreducible k-points) and 39 s (182 irreducible k-points) on 4 vCPUs (AMD EPYC).", "BoltzTraP2, band interpolation and search for valleys (8 atoms, 10 bands, 182 irreducible k-points): 10 s on 4 vCPUs (Intel Xeon).", "Together these used 1.7 vCPU-hours."]}}